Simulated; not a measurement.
{"formula": "Sr3In2Bi3", "space_group": "Cmcm", "property": "electric field gradients and quadrupole couplings", "method": {"name": "r²SCAN+rVV10", "program": "dft", "known_error": "In our tests on 74 crystals, 83 quadrupole couplings of various elements lay typically 10% from the measured ones, and within 25% four times in five, though small ones can be far off."}, "notes": ["The gradients are for atoms at rest. Vzz is the tensor's principal value of largest size. A coupling is the size of eQVzz/h, for the isotope's tabulated quadrupole moment Q (Stone, IAEA, INDC(NDS)-0833, 2021, and for Bi arXiv:2503.19488). A site's number counts its element's sites in the structure's order. The gradients are calculated with harder PAW data than usual, which can change the gradients at elements other than Bi by about a tenth.", "Spin–orbit coupling is left out, which can move the gradients at and beside In and Bi. In our tests it moved some heavy elements' by next to nothing, and Bi's in Bi₂Se₃ by over half."], "caution": "Some of these results are doubtful; see the notes after them.", "values": {"sites": {"Sr1": {"Vzz_1e21_V_per_m2": 1.15, "asymmetry": 0.49, "isotope": "87Sr", "quadrupole_coupling_size_MHz": 8.45, "highest_NQR_line_MHz": 1.38}, "Sr2": {"Vzz_1e21_V_per_m2": 4.47, "asymmetry": 0.19, "isotope": "87Sr", "quadrupole_coupling_size_MHz": 33.0, "highest_NQR_line_MHz": 5.48}, "In": {"Vzz_1e21_V_per_m2": -7.82, "asymmetry": 0.95, "isotope": "115In", "quadrupole_coupling_size_MHz": 146, "highest_NQR_line_MHz": 22.4}, "Bi1": {"Vzz_1e21_V_per_m2": -23.3, "asymmetry": 0.86, "Vzz_axis": "along a", "isotope": "209Bi", "quadrupole_coupling_size_MHz": 238, "highest_NQR_line_MHz": 37.1}, "Bi2": {"Vzz_1e21_V_per_m2": 50.1, "asymmetry": 0.5, "Vzz_axis": "at 82° to its shortest bond (to In)", "isotope": "209Bi", "quadrupole_coupling_size_MHz": 511, "highest_NQR_line_MHz": 83.5}}}, "structure": {"cell": {"a": 4.829, "b": 12.981, "c": 17.204}, "sites": [["Sr", "4c", 0, 0.1827, 0.25], ["Sr", "8f", 0, 0.4577, 0.1146], ["In", "8f", 0, 0.2673, 0.6131], ["Bi", "4c", 0, 0.915, 0.25], ["Bi", "8f", 0, 0.1209, 0.0288]], "relaxed_in": "r²SCAN+rVV10", "starting_structure": "a calculated one from the Alexandria database"}, "ground_state": {"method": "r²SCAN+rVV10", "program": "dft", "energy_above_hull_meV_per_atom": 123, "magnetic_order": "none"}, "notes_on_the_results": {"notes": ["By Löwdin's projections, Bi1's p orbital along the axis of Vzz holds 1.34 electrons, and the two across it 1.20 each on average; Bi2's p orbital along the axis of Vzz holds 1.00 electrons, and the two across it 1.20 each on average. These counts move charge from anions to cations, so they compare only between sites with like neighbours, and to about 0.03 electron. In our tests an imbalance of under 0.2 electron followed the gradient poorly.", "At Sr1, Sr2 and In, a coarser mesh of k-points may change the gradient by up to a quarter, or by 0.04 × 10²¹ V/m² where it is small.", "Where the asymmetry is near 1, Vzz's sign and axis say little."]}, "run_times": {"this_property": ["r²SCAN+rVV10 single point with electric field gradients, 2 runs (16 atoms, 800 eV cutoff): 52 s (160 k-points) and 88 s (450 k-points) on 16 vCPUs (Intel Xeon).", "r²SCAN+rVV10 single point (16 atoms, 160 k-points): 25 s on 16 vCPUs (Intel Xeon).", "Together these used 44 vCPU-minutes."]}}